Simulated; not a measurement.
{"fragment": "Mo(PF2)2(PF3)", "formula": "MoP3F7", "face": "Mo(110)", "about": "Part of a network of reactions for the thermal atomic layer deposition of Mo on itself. The slab was cut from the crystal at rev-vdW-DF2's lattice (a = 3.149 Å), and is 6.7 Å thick, with its lowest 50% of atoms held. In rev-vdW-DF2's tests of this slab with Cl, CO and an adatom, a finer k-mesh than the energies' moved an energy of adsorption by up to 0.03 eV (1.5%), a wider cell (where the site was the same) by 0.02 eV (0.8%), and more held layers by 0.02 eV (0.9%), where the percentages are of those energies' mean size. ", "method": "Plane-wave PAW DFT. rev-vdW-DF2 made the structures and vibrations, from starts that learned potentials proposed, and r²SCAN+rVV10, optB88-vdW and RPBE are single points on those structures. optB88-vdW is close kin to rev-vdW-DF2, so their agreement shows little, and RPBE has no dispersion, so it binds large fragments too weakly. A star marks what is adsorbed. Each fragment is alone in its cell on a clean face, where a film that grows is crowded and rough. Energies are electronic, with no zero-point energy unless they say so. The slab is Mo100, with its lowest 50 atoms held, in a cell of 1.75 nm² by 25 Å, with a dipole correction. Its k-mesh is 2×2 shifted for structures and 3×3 for energies, which are extrapolated from a Gaussian smearing of 0.2 eV. Each energy had a search for lower electronic states. rev-vdW-DF2's also tested for a magnet, and the other methods have spin only where it found one. Free molecules and solids were relaxed in rev-vdW-DF2 too, in cells and meshes of their own, and each method has one cutoff for them and the slab. Atoms count as bonded within 1.22 times the sum of their covalent radii plus 0.1 Å, and hollows of different stacking aren't told apart. Wavenumbers are with the slab held still, so by the reduced mass the stretch of a bond to one of its atoms is too low, by up to about half where that atom is much the lighter.", "search": "The learned potential PET-MAD relaxed 112 starts, which were made by docking it at random sites. It then tried 96 changes to the lowest. Another learned potential relaxed 144 more starts. DFT relaxed 5 of the proposed structures. Its state came from none of those searches' starts, but from a second search or a saddle's descent.", "known_errors": ["Against 9 binding energies of H, O and small molecules on Ru, Rh and Ir, derived from measurements, the mean absolute error was 0.33 eV (29% of the mean size) in rev-vdW-DF2, 0.49 (43%) in r²SCAN+rVV10, 0.33 (29%) in optB88-vdW and 0.29 (25%) in RPBE. In rev-vdW-DF2, all of them were too strong. RPBE's error is mostly that of NH₃ and two alkanes, which it binds too weakly or not at all. In rev-vdW-DF2, 7 differences between them of over 0.2 eV (0.61 on average) were 25% off, and 100% had the right sign. So rev-vdW-DF2 missed our pass mark (0.2 eV and 25%, with differences under 50% off and 85% right in sign). Trends between faces are barely tested. No measured case had a halogen, a precursor or a large ligand, or was on Mo or a compound.", "In all 26 whole reactions that were checked against tabulated enthalpies (of metal halides, carbonyls and RuO₄), all four methods put the way from the gaseous precursor to the film too far uphill, by a mean 1.6 to 1.9 eV a molecule (47% to 57% of the mean size). Their spread doesn't show this error, and how it's shared among the steps is unknown.", "A random 75 early fragments were searched again, about three times as hard and from another seed. In rev-vdW-DF2 that found a state over 0.1 eV lower (3% of a mean formation energy) in 6 of them, by at most 0.8 eV. The larger ones among them had had about 50 to 65 starts on PET-MAD, where later ones have 112."], "first_starts_that_became_something_else_on_PET-MAD": {"Mo(PF2)(PF)(PF3)* + F*": 24, "Mo(PF2)2(PF)* + 2 F*": 11, "Mo(PF2)(PF)2* + 3 F*": 8, "Mo(PF2)(PF)F(PF3)*": 7, "others": 52}, "formation_energy_eV": {"reaction": "Mo(solid) + 7 HF(g) + 3 PH3(g) → Mo(PF2)2(PF3)* + 8 H2(g)", "rev-vdW-DF2": -7.47, "r²SCAN+rVV10": -8.19, "optB88-vdW": -7.74, "RPBE": -4.79, "range": "3.40 eV, 48% of their mean size (0.72 eV without RPBE)", "signs": "agree"}, "in_rev-vdW-DF2": {"bonded": "Mo to 4 Mo; P to 1 Mo; P to 4 Mo; P to 3 Mo", "bonds_to_the_slab_Å": {"Mo1–Mo(s)": [2.47, 2.49, 2.95, 3.0], "P3–Mo(s)": [2.32], "P7–Mo(s)": [2.38, 2.42, 2.81, 2.94], "P10–Mo(s)": [2.44, 2.64, 2.85]}, "own_bonds_Å": {"F2–P3": 1.59, "P3–F4": 1.59, "Mo1–F5": 2.24, "P3–F5": 1.74, "Mo1–F6": 2.39, "Mo1–P7": 2.83, "F6–P7": 1.72, "P7–F8": 1.66, "Mo1–P10": 2.47, "F9–P10": 1.64, "P10–F11": 1.64}, "bader_charge_e": -1.37, "bader_charges_e": {"Mo1": 0.55, "F2": -0.8, "P3": 1.88, "F4": -0.8, "F5": -0.78, "F6": -0.77, "P7": 0.76, "F8": -0.79, "F9": -0.8, "P10": 0.97, "F11": -0.8}, "work_function_eV": {"clean": 4.84, "with_it": 5.3}, "d_band_centre_of_the_bonded_atoms_when_clean_eV": -0.2, "largest_move_of_a_slab_atom_Å": 0.11, "wavenumbers_cm-1": "14 55 56 68 86 102 107 116 126 133 141 158 169 176 186 194 207 222 233 293 304 316 352 375 378 423 489 538 648 665 700 773 782", "poses_and_their_eV_above_it_on_the_structures_mesh": [["Mo to 4 Mo; P to 1 Mo; P to 4 Mo; P to 3 Mo", 0.0], ["Mo to 4 Mo; P to 3 Mo (×2); F to 1 Mo (×2)", 0.38]], "structure_Å": "Mo1 0.00 0.00 1.98; F2 4.31 0.03 3.30; P3 3.33 0.89 2.37; F4 3.17 2.10 3.39; F5 1.96 0.07 3.07; F6 -0.32 1.97 3.29; P7 -0.96 2.66 1.85; F8 -2.09 3.44 2.78; F9 -3.13 0.37 3.10; P10 -2.38 -0.67 2.09; F11 -2.29 -1.82 3.26; Mo(s) -0.84 -1.36 0.06; Mo(s) -1.85 1.27 0.07; Mo(s) 1.82 -1.38 0.05; Mo(s) 0.91 1.26 0.06; Mo(s) 3.63 1.21 0.10; Mo(s) -2.76 3.85 0.04; Mo(s) 0.04 3.83 0.04; Mo(s) -3.59 -1.30 0.07"}, "doubts": ["Some of these results are doubtful; see the notes after them."], "notes_on_the_results": {"doubts": ["It has a ligand that touches its Mo only by another atom than the usual P, which is 3.47 Å away.", "In DFT 3 of its 5 starts didn't stay whole, and the lowest of those became Mo(PF2)(PF)F(PF3)*, so this minimum may be a high and short-lived one, whose energy is no guide to how strongly the face binds it."]}, "run_times": ["a search for a fragment's poses with the learned potential PET-MAD (111 atoms): 1,644 s on 16 vCPUs (AMD EPYC).", "relaxations with a learned potential, and not DFT (111 atoms): 31 s on one shared H100.", "rev-vdW-DF2 relaxation of a slab, 6 runs (100 to 111 atoms): 112 to 784 s each on 16 vCPUs (AMD EPYC).", "rev-vdW-DF2 single point on a slab, with a search for lower electronic states, 3 runs (100 to 111 atoms): 64 to 895 s each on 16 vCPUs (AMD EPYC).", "r²SCAN+rVV10 single point on a slab, with a search for lower electronic states, 2 runs (100 to 111 atoms): 253 to 466 s each on 16 vCPUs (AMD EPYC).", "optB88-vdW single point on a slab, with a search for lower electronic states, 2 runs (100 to 111 atoms): 78 to 162 s each on 16 vCPUs (AMD EPYC).", "RPBE single point on a slab, with a search for lower electronic states, 2 runs (100 to 111 atoms): 63 to 115 s each on 16 vCPUs (AMD EPYC).", "rev-vdW-DF2 force constants of an adsorbate by finite differences in the DFT code, 2 runs (111 atoms): 1,623 to 2,052 s each on 16 vCPUs (AMD EPYC)."]}